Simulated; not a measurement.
{"formula": "NiAl0.733Zn0.267", "space_group": "Pm-3m", "property": "random alloy", "of": {"alloy": "NiAl1-xZnx", "x": 0.267}, "method": {"name": "r²SCAN on a special quasirandom cell of 60 atoms, at 0 K and without the entropy of mixing", "program": "The DFT code, and icet 4.0 for the arrangement", "known_error": "We have no test on such alloys, and in our tests on six alloys of two metals, the mixing energy missed the measured or fitted one by 17 meV per atom on average, and by 48 in Cu–Au."}, "notes": ["The cell's spins were started in the ferromagnetic order that was found for NiZn. No other start was tried, so a lower state may exist, and a real alloy's spins may be disordered. The mixing energy is taken from each end member's own lowest state, which for NiAl has no moments.", "The distances are means over each shared site's 8 nearest atoms.", "The formation energy is relative to ferromagnetic fcc Ni, fcc Al and hcp Zn.", "Our list of phases has no other structure of this formula, so none was compared."], "values": {"mixing_energy_meV_per_atom": -1.8, "interaction_parameter_eV_per_shared_site": -0.019, "formation_energy_eV_per_atom": -0.562, "net_spin_moment_μB_per_atom": 0.0, "density_g_per_cm3": 6.81, "volume_Å3_per_atom": 11.69, "volume_above_vegards_law_percent": 0.0, "mean_nearest_neighbour_distances_Å": {"Ni–Al": 2.47, "Ni–Zn": 2.49}}, "structure": {"cell": {"a": 2.86}, "sites": [["Ni", "1a", 0, 0, 0], [{"Al": 0.733, "Zn": 0.267}, "1b", 0.5, 0.5, 0.5]], "relaxed_in": "r²SCAN", "starting_structure": "one between the relaxed NiAl and NiZn, both begun in the structure of NiAl, which is a measured one from the Crystallography Open Database"}, "ground_state": {"method": "r²SCAN", "program": "dft", "energy_above_hull_meV_per_atom": 2}, "notes_on_the_results": {"notes": ["Among measured and predicted phases the hull is of Ni3ZnAl2 (P4/mmm) and NiAl (Pm-3m), and lies 4 meV per atom below the end members in this structure, from which the mixing energy is taken.", "The mixing energy takes the end members on the cell's own k-points, and would be −1.8 meV per atom with them on their usual meshes. In our tests on small cells of metals, the k-points left errors of up to 4 meV per atom in the mixing energy.", "The cell ended with next to no moment.", "The structure is the supercell's average, in NiAl's symmetry, and the atoms lie up to 0.04 Å from its sites. A learned potential took the relaxation's first steps, and DFT finished it."]}, "run_times": {"this_property": ["r²SCAN single point, 13 runs: from 2 s (2 atoms, 500 k-points, spin-polarised) to 36 s (2 atoms, 4,500 k-points) on 4 vCPUs, summing to 2.6 min.", "r²SCAN single point, 2 runs: 2.8 min (2 atoms, 4,500 k-points, spin-polarised) and 14 min (60 atoms, 150 k-points) on 16 vCPUs.", "r²SCAN relaxation, 5 runs (2 atoms): from 9 s (9,826 k-points, 4 steps) to 73 s (9,826 k-points, spin-polarised, 4 steps) on 4 vCPUs, summing to 3.0 min.", "r²SCAN relaxation, 2 runs (60 atoms, 60 k-points, spin-polarised, 4 steps): 55 to 62 min each on 16 vCPUs (AMD EPYC).", "r²SCAN single point with band energies, 2 runs (2 atoms, bands at 288 k-points): 7 s (2,048 k-points) and 24 s (9,826 k-points, spin-polarised) on 4 vCPUs.", "The learned potential PET-OMat, first guess at the structure, which DFT may not use (2 atoms): 13 s on 4 vCPUs (Intel Xeon).", "The learned potential PET-OMat, relaxations of the shaken end members, with the choice of their supercell (60 atoms): 19 s on 4 vCPUs (AMD EPYC).", "icet and the learned potential PET-OMat, search for a special quasirandom structure, and its relaxation to start DFT from (60 atoms): 23 s on 4 vCPUs (Intel Xeon).", "Together these used 36 vCPU-hours.", "Its runs, timed or not, include those on its pure end members."]}}